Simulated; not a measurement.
{"formula": "K3Nb2AsSe11", "space_group": "Cc", "property": "relaxed structure and ground state", "method": {"name": "LAK", "program": "VASP 6.6.1", "in_general": "The crystal is relaxed with density functional theory in VASP, a plane-wave PAW code, using LAK, a meta-GGA functional, with spin. DFT starts from a learned potential's guess (PET-MAD or PET-OMat) where that lies near the starting structure, and from the starting structure too where the guess goes far. A few collinear magnetic orders are tried wherever a moment survives, and the relaxation keeps the starting symmetry unless such an order lowers it. All this is at 0 K, for perfectly ordered crystals, without zero-point energy, spin–orbit coupling, a Hubbard U or long-range dispersion forces. VASP gives the energies, forces and stresses, and our own optimiser moves the atoms and the cell, with the stress corrected for the finite cutoff."}, "values": {"volume_Å3_per_atom": 29.78, "density_g_per_cm3": 4.09, "formation_energy_eV_per_atom": -0.836, "band_gap_eV": 1.67, "least_direct_gap_eV": 1.7, "magnetic_order": "none"}, "structure": {"cell": {"a": 15.218, "b": 13.249, "c": 10.23, "beta": 100.97}, "sites": [["K", "4a", 0, 0.0684, 0], ["K", "4a", 0.1229, 0.4145, 0.7556], ["K", "4a", 0.246, 0.0691, 0.6568], ["Nb", "4a", 0.1984, 0.2265, 0.2763], ["Nb", "4a", 0.3908, 0.29, 0.098], ["As", "4a", 0.4595, 0.142, 0.8302], ["Se", "4a", 0.0418, 0.1697, 0.6817], ["Se", "4a", 0.0907, 0.3044, 0.0712], ["Se", "4a", 0.1182, 0.3547, 0.4223], ["Se", "4a", 0.1281, 0.0774, 0.332], ["Se", "4a", 0.2051, 0.1975, 0.0223], ["Se", "4a", 0.3051, 0.4581, 0.0278], ["Se", "4a", 0.3102, 0.406, 0.2478], ["Se", "4a", 0.3292, 0.2494, 0.4859], ["Se", "4a", 0.3684, 0.1589, 0.3064], ["Se", "4a", 0.3946, 0.3058, 0.8396], ["Se", "4a", 0.4075, 0.0914, 0.0312]], "relaxed_in": "LAK", "starting_structure": "a measured one from the Crystallography Open Database", "before_relaxation": {"space_group": "Cc", "cell": {"a": 14.944, "b": 12.916, "c": 9.945, "beta": 100.48}, "sites": [["K", "4a", 0, 0.0692, 0], ["K", "4a", 0.1208, 0.4221, 0.7505], ["K", "4a", 0.2489, 0.078, 0.6702], ["Nb", "4a", 0.2021, 0.2239, 0.2709], ["Nb", "4a", 0.3884, 0.2899, 0.0876], ["As", "4a", 0.4673, 0.15, 0.8173], ["Se", "4a", 0.0402, 0.171, 0.6713], ["Se", "4a", 0.091, 0.3084, 0.0701], ["Se", "4a", 0.1225, 0.3463, 0.427], ["Se", "4a", 0.1291, 0.0753, 0.3299], ["Se", "4a", 0.2063, 0.2005, 0.0109], ["Se", "4a", 0.3021, 0.4624, 0.0239], ["Se", "4a", 0.3104, 0.4042, 0.2477], ["Se", "4a", 0.3349, 0.2446, 0.4818], ["Se", "4a", 0.3718, 0.1534, 0.2936], ["Se", "4a", 0.3966, 0.3143, 0.8261], ["Se", "4a", 0.4023, 0.0913, 0.0114]]}}, "measured": ["Measured at an unlisted temperature: a = 14.944 Å, b = 12.916 Å, c = 9.945 Å and β = 100.48° (Do and Kanatzidis, Journal of Alloys and Compounds 381, 41, 2004; COD 1536467). The relaxed volume is 7.3% larger. In the measured cell, the relaxed fractional coordinates put every atom within 0.22 Å of its measured place. One K atom's nearest As in the measured crystal lies at 3.86 Å, and in the relaxed one those two lie 4.07 Å apart. Either the calculation or the measurement may be at fault, since published coordinates are often much less sure than the cell."], "notes_on_the_results": {"notes": ["Relaxed K₃Nb₂AsSe₁₁: space group Cc, 34 atoms in the primitive cell, 29.78 Å³ per atom, 4.09 g/cm³", "Neighbours: K1 has 10 Se at 3.37 to 4.04 Å [2 more Se at 4.41 to 4.42 Å]. K2 has 10 Se at 3.49 to 4.16 Å and 1 As at 4.07 Å [2 more Se at 4.29 to 4.31 Å]. K3 has 10 Se at 3.35 to 4.26 Å and 1 As at 3.53 Å [1 more Se at 4.50 Å]. Nb1 has 7 Se at 2.37 to 2.97 Å [distorted NbSe₇ pentagonal bipyramid]. Nb2 has 7 Se at 2.36 to 3.04 Å [distorted NbSe₇ pentagonal bipyramid]. As has 3 Se (1 at 2.39, 1 at 2.42 and 1 at 2.43 Å) and 2 K at 3.53 and 4.07 Å. Se1 and Se4 have 1 Nb at 2.36 to 2.37 Å and 4 K at 3.38 to 3.69 Å. Se2 has 1 Se at 2.37 Å, 1 Nb at 2.62 Å (Se–Se–Nb 64°) and 3 K (1 at 3.44, 1 at 3.66 and 1 at 4.16 Å). Se3 and Se11 have 1 As at 2.42 to 2.43 Å, 1 Nb at 2.70 to 2.74 Å (As–Se–Nb 90 to 109°) and 2 K at 3.49 to 3.66 Å. Se5 has 1 Se at 2.37 Å, 2 Nb at 2.65 and 3.04 Å and 3 K (1 at 3.53, 1 at 3.80 and 1 at 4.00 Å). Se6 and Se8 have 1 Se at 2.34 to 2.36 Å, 1 Nb at 2.61 to 2.65 Å (Se–Se–Nb 64 to 65°) and 2 K at 3.35 to 3.58 Å. Se7 has 1 Se at 2.34 Å, 2 Nb at 2.63 and 2.97 Å and 2 K at 3.50 and 3.72 Å. Se9 has 1 Se at 2.36 Å, 2 Nb at 2.70 and 2.82 Å and 2 K at 3.72 and 4.12 Å. Se10 has 1 As at 2.39 Å, 1 Nb at 2.66 Å (As–Se–Nb 93°) and 2 K at 4.04 and 4.10 Å. The shortest Nb–Nb distance is 3.83 Å.", "Formation energy: −0.836 eV per atom, from bcc K (space group Im-3m), bcc Nb (space group Im-3m), grey As (space group R-3m) and trigonal Se (space group P3_121).", "Magnetism: no moments survive from a start with parallel spins.", "Band gap (LAK): 1.67 eV, indirect, from the zone-boundary point k = (1, 0, 0) to a point near k = (0.87, 0.11, −0.56). At their nearest, the two edges' k-points lie 0.28 Å⁻¹ apart. The least direct gap is 1.70 eV, at a point near k = (0.24, 0.63, −0.35). Here k is in the reciprocal axes of the conventional cell."]}, "run_times": {"this_calculation": ["The learned potential PET-MAD, first guess at the structure, which DFT may not use (34 atoms): 11 s on 4 vCPUs (AMD EPYC).", "VASP, LAK single point, 2 runs (34 atoms): 5.0 min (9 k-points, spin-polarised, light settings) and 8.2 min (24 k-points) on 16 vCPUs (AMD EPYC).", "The learned potential PET-OMat, finite-difference Hessian to precondition DFT's relaxation (34 atoms): 16 s on 4 vCPUs (AMD EPYC).", "VASP, LAK relaxation (34 atoms, 9 k-points, 7 steps): 17 min on 16 vCPUs (AMD EPYC).", "VASP, LAK single point with band energies (34 atoms, 12 k-points, bands at 182 k-points): 91 min on 16 vCPUs (AMD EPYC).", "Together these used 32 vCPU-hours."]}}